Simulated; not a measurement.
{"formula": "CaAg2", "space_group": "Imma", "property": "electric field gradients and quadrupole couplings", "method": {"name": "r²SCAN", "program": "dft", "known_error": "In our tests on 74 crystals, 83 quadrupole couplings of various elements lay typically 10% from the measured ones, and within 25% four times in five, though small ones can be far off."}, "notes": ["The gradients are for atoms at rest. Vzz is the tensor's principal value of largest size. A coupling is the size of eQVzz/h, for the isotope's tabulated quadrupole moment Q (Stone, IAEA, INDC(NDS)-0833, 2021)."], "caution": "Some of these results are doubtful; see the notes after them.", "values": {"sites": {"Ca": {"Vzz_1e21_V_per_m2": 0.27, "asymmetry": 0.23, "Vzz_axis": "along c", "isotope": "43Ca", "quadrupole_coupling_size_MHz": 0.264, "highest_NQR_line_MHz": 0.056}, "Ag": {"Vzz_1e21_V_per_m2": 5.58, "asymmetry": 0.32}}}, "structure": {"cell": {"a": 4.697, "b": 7.239, "c": 8.12}, "sites": [["Ca", "4e", 0, 0.25, 0.0459], ["Ag", "8h", 0, 0.0508, 0.6627]], "relaxed_in": "r²SCAN", "starting_structure": "a calculated one from the Materials Project"}, "ground_state": {"method": "r²SCAN", "program": "dft", "energy_above_hull_meV_per_atom": 0, "magnetic_order": "none"}, "notes_on_the_results": {"notes": ["At Ca, a coarser mesh of k-points changes the gradient by 6%.", "At Ag, a coarser mesh of k-points may change the gradient by up to a quarter, or by 0.04 × 10²¹ V/m² where it is small.", "The remaining notes are on the crystal's structure and ground state.", "Learned potentials relaxed some other structures of this formula and put them higher, and DFT didn't calculate them, so one may still be lower."]}, "run_times": {"this_property": ["r²SCAN single point with electric field gradients, 2 runs (6 atoms): 8 s (2,880 k-points) and 10 s (1,440 k-points) on 16 vCPUs."]}}